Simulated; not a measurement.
{"formula": "Sr4GeAs4", "space_group": "P-43n", "property": "refractive index and optical absorption", "method": {"name": "r²SCAN+rVV10 by independent particles, moved to HSE06's gap, without excitons, local fields, phonons or spin–orbit coupling", "program": "dft", "known_error": "In our tests on 54 crystals with direct gaps over 1.2 eV, it missed the refractive index measured below the gap by 3% on average, while Abbe numbers were about a quarter too high, and absorption near the edge was often only half the measured."}, "notes": ["The onsets share the error of HSE06's gap. In our tests on 150 semiconductors to which it gave 1 to 4 eV, HSE06 missed the measured gap by 0.3 eV on average, and was up to about 1 eV too narrow in ionic ones."], "caution": "Some of these results are doubtful; see the notes after them.", "values": {"refractive_index_at_long_wavelengths": 2.9, "electronic_permittivity": 8.42, "refractive_index_at_589_nm": 3.68, "abbe_number": null, "onset_of_direct_absorption_at_1_per_μm_eV": 1.77, "onset_above_band_gap_eV": 0.36, "onset_of_direct_absorption_at_10_per_μm_eV": 2.13, "direct_absorption_at_589_nm_per_μm": 9.6, "efficiency_of_an_ideal_solar_cell_0.5_μm_thick_by_direct_absorption_percent": 22.0}, "structure": {"cell": {"a": 12.785}, "sites": [["Sr", "8e", 0.1436, 0.1436, 0.1436], ["Sr", "24i", 0.0977, 0.3566, 0.8686], ["Ge", "2a", 0, 0, 0], ["Ge", "6c", 0.25, 0.5, 0], ["As", "8e", 0.3896, 0.3896, 0.3896], ["As", "24i", 0.1084, 0.3541, 0.6196]], "relaxed_in": "r²SCAN+rVV10", "starting_structure": "a calculated one from the Materials Project"}, "ground_state": {"method": "r²SCAN+rVV10", "program": "dft", "energy_above_hull_meV_per_atom": 0, "magnetic_order": "none"}, "notes_on_the_results": {"notes": ["Every transition is moved up by 0.36 eV, which makes the least direct gap 1.41 eV, as in HSE06. That is also its band gap.", "The transition across r²SCAN+rVV10's least direct gap, at Γ, is forbidden or nearly so: its Kane energy 2|p|²/m is under 0.01 eV. The first transition at that point whose mean Kane energy is 1 eV or more lies 0.70 eV higher.", "Direct absorption that is under 1 per μm, but can still matter in a thick piece, begins at the least direct gap of 1.41 eV.", "Up to 8 eV, the mean ε₂, smoothed by 0.1 eV, has peaks of 9.9 at 3.2 eV and 10 at 4.8 eV.", "Light of 589 nm lies above the direct gap, so the index there is the real part of a complex one, which we haven't tested and which can change fast with the wavelength. The index rises by 0.1236 from 656 to 486 nm, for an Abbe number of 21.7, which doesn't count, since the crystal absorbs at or near those wavelengths.", "Sunlight (AM1.5G) offers 32.6 mA/cm² above the band gap of 1.41 eV, of which a film 500 nm thick on a mirror, with no reflection at its front, absorbs 21.7. With only the radiative loss of a perfect absorber with that gap, a film's efficiency would be 22.0%.", "Spin–orbit coupling, which is left out, narrows the band gap by 0.09 eV, and may move the onsets by as much.", "The remaining notes are on the crystal's structure and ground state.", "At its size, the gap in r²SCAN+rVV10 is typically 20 to 40% too narrow, by our tests, and can be under half the real one."]}, "run_times": {"this_property": ["HSE06 single point (72 atoms, 4 k-points): 40 s on 32 vCPUs (AMD EPYC).", "r²SCAN+rVV10 single point with independent-particle optics (72 atoms, 3×3×3 k-mesh, 981 bands, k·p interpolation between the k-points): 4.8 min on 16 vCPUs (AMD EPYC).", "r²SCAN+rVV10 single point with independent-particle optics (72 atoms, 3×3×3 k-mesh, 1 k-point for the optics, 270 empty bands): 4.0 min on 16 vCPUs (AMD EPYC).", "Together these used 2.7 vCPU-hours."]}}